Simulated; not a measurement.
{"molecule": "RhCp(CO)(NCMe)", "what": "How (acetonitrile)(carbonyl)(cyclopentadienyl)rhodium ionises, takes up an electron and breaks into ions, in the gas", "formula": "C8H8NORh", "ligands": {"Cp": "cyclopentadienyl", "CO": "carbonyl", "NCMe": "acetonitrile"}, "about": "Each species is calculated as one molecule in vacuum, in its lowest form found. Molecules are chosen to fill series, and some have never been made.", "series": ["The ions of MCp(CO)(NCMe), in the gas", "The ions of RhCp(CO)L (L neutral), in the gas", "Ions by the loss of Cp from MCp(CO)(NCMe), in the gas", "Ions by the loss of Cp from RhCp(CO)L (L neutral), in the gas", "Ions by the loss of CO from MCp(CO)(NCMe), in the gas", "Ions by the loss of CO from RhCp(CO)L (L neutral), in the gas", "Ions by the loss of NCMe from MCp(CO)(NCMe), in the gas", "Ions by the loss of L from RhCp(CO)L (L neutral), in the gas"], "method": {"program": "PySCF 2.15.1, with density fitting. Our own code converges most of its orbitals, by direct minimisation, moves the atoms, and does some of its sums in a faster order.", "structures": "Relaxed in ωB97X-D3(BJ) and def2-TZVP (def2-SVP on C and H past 12 atoms), with core potentials beyond Kr, and with diffuse s and p functions for an anion. Differences of its forces gave the harmonic vibrations. Hirshfeld's charges and spins rest on spherical, spin-restricted Hartree–Fock atoms in their ground configurations, with fractional fillings.", "search": "A neutral's shapes, conformers and spins were searched with the learned potential OrbMol-v2, and then with DFT. Each ion was relaxed in its likely spins, first in def2-SVP, from the neutral's structure, from forms that the potential proposed and, with up to 8 atoms, from stretched and bent ones. It's the lowest form that any start reached, even if its bonds changed. Other isomers weren't searched for, and may lie lower. Anions were also given a start with an acetonitrile bound side-on. A second search for RhCp(CO)(NCMe)⁻ started with a neutral ligand pulled off. Rh(CO)(NCMe)⁻ also started with the acetonitrile split into CH3 and CN. For RhCp(NCMe) the neutral was also given a start with its acetonitrile side-on, and the ions started from an earlier search's forms too. DFT then also relaxed RhCp(CO)(NCMe)⁻, Rh(CO)(NCMe)⁻ and RhCp(NCMe)⁻ from the potential's forms with an acetonitrile split into CH3 and CN on the metal. DFT then also relaxed RhCp(CO)(NCMe)⁻ from the potential's forms with CN on the metal, and the acetonitrile's CH3 on a CO. No neutral had such a start, so an affinity to one of those forms includes the energy of its change of bonds. Whatever its spin, such a further form is given only if, with the shared terms, it's over 0.05 eV below the first in ωB97M-V, and below it in another functional too.", "energies": "Differences of single points on those structures, with all electrons and scalar relativity (X2C), in x2c-TZVPPall with diffuse s, p and d functions (on H, x2c-TZVPall with a diffuse s). Each electronic state is the lowest found in ωB97X-D3(BJ), and the other methods start from it. Open shells are unrestricted, and so is a singlet where that was found to lower it. The main method is ωB97M-V, whose VV10 term is added after convergence, and B2GP-PLYP is a double hybrid. Each species has the spin that is lowest in ωB97M-V, unless all three other functionals put another lower. PBE0, and r²SCAN more so, tend to spread a hole or an extra electron too widely, which makes such ions too stable. An anion counts only if it holds its electron, in ωB97M-V and at its own structure, since the energy of one that doesn't depends on the basis.", "shared_terms": "Every method's value includes the same spin–orbit shift, from two-component X2C with Boettger's screening, in a split-valence basis, with 30% exact and 70% non-collinear Slater exchange, whose spin part is scaled where a transition metal's spin would otherwise change. In tests that scaling itself lowered a state by up to 0.14 eV (2% of an ionisation energy), and which states had it isn't recorded. The shift can also miss much of a degenerate level's lowering, which matters most in small radicals of heavy metals. Adiabatic values and thresholds are for 0 K, with the same unscaled zero-point energies. Vertical ones have none. An affinity is positive where the anion lies below the neutral.", "neutrals_whose_search_was_refined_in_PBE0-D3(BJ)_in_dft": ["RhCp(CO)(NCMe)", "Cp", "RhCp(NCMe)", "CO", "RhCp(CO)", "MeCN"]}, "checks_against_measurements": ["On 24 measured vertical ionisation energies of transition metals' compounds (d⁰ and d¹⁰ halides and oxides, metallocenes and two carbonyls), ωB97M-V is off by a mean of 0.22 eV (2.3%), which passes the limit of 5% that was set beforehand, as do its trends. It had no case like this one, so this counts as unchecked.", "On 23 measured adiabatic ionisation energies of transition metals' compounds (small oxides, carbonyls, Cp compounds and three monofluorides), ωB97M-V is off by a mean of 0.22 eV (2.9%), which passes the limit of 5% that was set beforehand, as do its trends. It had no case like this one, so this counts as unchecked.", "On 36 measured adiabatic electron affinities of transition metals' compounds (mostly oxides and carbonyls, with only two halides), ωB97M-V is off by a mean of 0.20 eV (9.8%), which passes the limit of 12% that was set beforehand, as do its trends. It had no case like this one, so this counts as unchecked.", "On 14 measured vertical detachment energies (two thirds of them of metal halides' closed-shell anions), ωB97M-V is off by a mean of 0.13 eV (2.7%), but that is too few to judge. It gave no value for 1 more. Its mean signed error is -2.0%, and its largest is 0.22 eV. Its differences between related molecules are 17% off, and 5 of the 5 that are clearly not zero have the right sign. The other methods' mean errors are PBE0-D3(BJ) 11.1% on 14, r²SCAN-D4 15.0% on 14, B2GP-PLYP-D3(BJ) 5.4% on 14, CCSD(T) 1.2% on 14.", "On 16 measured thresholds of dissociative ionisation (of halomethanes, three hydrides and three carbonyls), ωB97M-V is off by a mean of 0.25 eV (2.1%), which passes the limit of 3% that was set beforehand, as do its trends. It had no case like this one, so this counts as unchecked.", "Vertical affinities and the other thresholds have no check of their own."], "check_of_the_search": "120 of these molecules, of up to 25 atoms, were drawn at random and calculated again from other starts, with twice the search. Of 63 main-group ones, 59 kept their ionisation energies and adiabatic affinity within 0.05 eV (about 0.5% of an ionisation energy), and in 1 a value changed by over 0.2 eV or only one search found the ion. Of 57 with a transition metal, 54 kept their ionisation energies and adiabatic affinity within 0.05 eV (about 0.5% of an ionisation energy), and in none a value changed by over 0.2 eV or only one search found the ion.", "check_in_a_second_code": "Psi4 1.11 repeated ωB97M-V's single points for 56 small molecules drawn at random, from its own first guess and with no search for the electronic state. Of 99 adiabatic ionisation energies and affinities, 88 agree within 0.02 eV (about 0.2% of an ionisation energy, or 1% of an affinity), and 9 differ by over 0.1 eV. In 8 of those Psi4's total energies are the higher, as they would be if it stopped in a higher state. The median difference is 0.3 meV. ", "doubts": ["Some of these results are doubtful; see the notes after them."], "ionisation": {"vertical_ionisation_energy": {"eV": {"ωB97M-V": 6.27, "PBE0-D3(BJ)": 6.27, "r²SCAN-D4": 6.28, "B2GP-PLYP-D3(BJ)": 6.41}, "agreement": "They agree on its sign, and span 0.14 eV (2% of ωB97M-V's).", "of_which_eV": {"spin–orbit": -0.01}}, "adiabatic_ionisation_energy": {"eV": {"ωB97M-V": 6.0, "PBE0-D3(BJ)": 6.08, "r²SCAN-D4": 6.15, "B2GP-PLYP-D3(BJ)": 6.23}, "agreement": "They agree on its sign, and span 0.23 eV (4% of ωB97M-V's).", "of_which_eV": {"zero-point": 0.01, "spin–orbit": -0.01}}, "the_ion's_relaxation_from_the_neutral's_structure_in_ωB97M-V_eV": -0.28, "the_orbital_that_is_emptied_in_ωB97M-V": {"percent_on": {"C 2p": 47, "Rh 4d": 46, "O 2p": 4}, "rms_radius_Å": 2.0, "without_that_electron_it_is_a": "doublet"}}, "attachment": {"adiabatic_electron_affinity": {"the_ion_is": "rearranged", "eV": {"ωB97M-V": 1.23, "PBE0-D3(BJ)": 1.18, "r²SCAN-D4": 1.21, "B2GP-PLYP-D3(BJ)": 0.82}, "agreement": "They agree on its sign, and span 0.41 eV (33% of ωB97M-V's).", "of_which_eV": {"zero-point": 0.08, "spin–orbit": 0.01}}, "anion's_vertical_detachment_energy": {"the_ion_is": "rearranged", "eV": {"ωB97M-V": 2.91, "PBE0-D3(BJ)": 2.8, "r²SCAN-D4": 2.67, "B2GP-PLYP-D3(BJ)": 2.62}, "agreement": "They agree on its sign, and span 0.29 eV (10% of ωB97M-V's).", "of_which_eV": {"spin–orbit": -0.01}}, "the_extra_electron's_orbital_in_the_relaxed_anion_in_ωB97M-V": {"percent_on": {"Rh 4d": 50, "C 2p": 36, "Rh 5s": 5}, "rms_radius_Å": 1.9, "without_that_electron_it_is_a": "singlet"}, "notes": ["At the neutral's structure, RhCp(CO)(NCMe)⁻ isn't bound in these calculations, so no vertical affinity is given.", "RhCp(CO)(NCMe)⁻ has 1 stretched or broken Rh–N bond (3.17 Å), 1 stretched or broken C–C bond (3.30 Å), 1 new Rh–C contact at a bonding distance (2.01 Å) and 1 new C–C contact at a bonding distance (1.52 Å).", "A spectrum is unlikely to show the adiabatic value, since that form is so unlike the neutral, and a barrier may lie between them.", "In ωB97M-V a doublet form of RhCp(CO)(NCMe)⁻ with no acetonitrile split, in loosely held pieces, lies 0.55 eV higher at 0 K, and gives an affinity of 0.68 eV.", "With its dipole of 6.0 D in ωB97M-V, the neutral may hold an electron very weakly at its own structure, farther out than these bases reach."]}, "breaking": {"a_threshold_is": "The least energy that an electron has to bring, for two parts at rest in their lowest forms. An ion can appear later than that, since no barrier or rate of breaking is calculated, and attachment happens only at the molecule's resonances, which aren't calculated either. A negative threshold means that the step gives out energy. To break a bond into neutrals or an ion pair, an electron usually has to excite the molecule first, which can take several eV more than the energy given. Only the breaks that are listed were calculated, and another, such as one within a ligand or the loss of H2 or HX, may need less.", "breaks": [{"parts": [{"species": "Rh(CO)(NCMe)", "name": "(acetonitrile)(carbonyl)rhodium", "spins": {"Rh(CO)(NCMe)": "doublet", "Rh(CO)(NCMe)⁺": "triplet", "Rh(CO)(NCMe)⁻": "singlet"}, "in_ωB97M-V_eV": {"adiabatic ionisation energy": 6.55, "adiabatic electron affinity, to Rh(CO)(NCMe)⁻ (rearranged)": 2.17}, "notes": ["Rh(CO)(NCMe)⁻ has 1 stretched or broken Rh–N bond (3.27 Å), 1 stretched or broken C–C bond (3.00 Å) and 2 new Rh–C contacts at a bonding distance (2.02, 2.11 Å).", "In the search's def2-SVP, the lowest form with the neutral's bonds is a singlet 1.9 eV higher, which may not be a minimum."]}, {"species": "Cp", "name": "cyclopentadienyl radical", "spins": {"Cp": "doublet", "Cp⁺": "triplet", "Cp⁻": "singlet"}, "in_ωB97M-V_eV": {"adiabatic ionisation energy": 8.32, "adiabatic electron affinity": 1.78}}], "thresholds": [{"bond dissociation energy at 0 K": "RhCp(CO)(NCMe) → Rh(CO)(NCMe) + Cp", "eV": {"ωB97M-V": 2.88, "PBE0-D3(BJ)": 2.96, "r²SCAN-D4": 3.08, "B2GP-PLYP-D3(BJ)": 3.21}, "agreement": "They agree on its sign, and span 0.33 eV (11% of ωB97M-V's).", "of_which_eV": {"zero-point": -0.19, "spin–orbit": -0.08}}, {"dissociative ionisation": "e⁻ + RhCp(CO)(NCMe) → Rh(CO)(NCMe)⁺ + Cp + 2 e⁻", "eV": {"ωB97M-V": 9.43, "PBE0-D3(BJ)": 9.59, "r²SCAN-D4": 9.86, "B2GP-PLYP-D3(BJ)": 10.12}, "agreement": "They agree on its sign, and span 0.69 eV (7% of ωB97M-V's).", "of_which_eV": {"zero-point": -0.18, "spin–orbit": -0.07}, "dissociation_energy_of_RhCp(CO)(NCMe)⁺_into_these_in_ωB97M-V_eV": 3.43}, {"dissociative ionisation": "e⁻ + RhCp(CO)(NCMe) → Rh(CO)(NCMe) + Cp⁺ + 2 e⁻", "eV": {"ωB97M-V": 11.2, "PBE0-D3(BJ)": 11.21, "r²SCAN-D4": 11.27, "B2GP-PLYP-D3(BJ)": 11.39}, "agreement": "They agree on its sign, and span 0.19 eV (2% of ωB97M-V's).", "of_which_eV": {"zero-point": -0.11, "spin–orbit": -0.08}, "dissociation_energy_of_RhCp(CO)(NCMe)⁺_into_these_in_ωB97M-V_eV": 5.2}, {"dissociative attachment": "e⁻ + RhCp(CO)(NCMe) → Rh(CO)(NCMe)⁻ (rearranged) + Cp", "eV": {"ωB97M-V": 0.71, "PBE0-D3(BJ)": 0.82, "r²SCAN-D4": 0.65, "B2GP-PLYP-D3(BJ)": 0.81}, "agreement": "They agree on its sign, and span 0.17 eV (24% of ωB97M-V's).", "of_which_eV": {"zero-point": -0.28, "spin–orbit": 0.0}, "dissociation_energy_of_RhCp(CO)(NCMe)⁻_into_these_in_ωB97M-V_eV": 1.95}, {"dissociative attachment": "e⁻ + RhCp(CO)(NCMe) → Rh(CO)(NCMe) + Cp⁻", "eV": {"ωB97M-V": 1.1, "PBE0-D3(BJ)": 1.23, "r²SCAN-D4": 1.39, "B2GP-PLYP-D3(BJ)": 1.37}, "agreement": "They agree on its sign, and span 0.29 eV (26% of ωB97M-V's).", "of_which_eV": {"zero-point": -0.19, "spin–orbit": -0.08}, "dissociation_energy_of_RhCp(CO)(NCMe)⁻_into_these_in_ωB97M-V_eV": 2.34}, {"ion pair": "e⁻ + RhCp(CO)(NCMe) → Rh(CO)(NCMe)⁺ + Cp⁻ + e⁻", "eV": {"ωB97M-V": 7.65, "PBE0-D3(BJ)": 7.86, "r²SCAN-D4": 8.17, "B2GP-PLYP-D3(BJ)": 8.28}, "agreement": "They agree on its sign, and span 0.63 eV (8% of ωB97M-V's).", "of_which_eV": {"zero-point": -0.18, "spin–orbit": -0.07}}]}, {"parts": [{"species": "RhCp(NCMe)", "name": "(acetonitrile)(cyclopentadienyl)rhodium", "spins": {"RhCp(NCMe)": "singlet", "RhCp(NCMe)⁺": "doublet", "RhCp(NCMe)⁻": "doublet"}, "in_ωB97M-V_eV": {"adiabatic ionisation energy, to RhCp(NCMe)⁺ (rearranged)": 5.89, "adiabatic electron affinity, to RhCp(NCMe)⁻ (rearranged)": 2.18}, "notes": ["RhCp(NCMe) has 1 further Rh–C contact at a bonding distance (1.96 Å).", "RhCp(NCMe)⁺ has 1 stretched or broken Rh–C bond (3.19 Å).", "RhCp(NCMe)⁻ has 1 stretched or broken Rh–N bond (3.17 Å), 1 stretched or broken C–C bond (2.85 Å) and 1 new Rh–C contact at a bonding distance (2.06 Å).", "In ωB97M-V a doublet form of RhCp(NCMe)⁻ with no acetonitrile split lies 1.01 eV higher at 0 K, and gives an affinity of 1.17 eV."]}, {"species": "CO", "name": "carbon monoxide", "spins": {"CO": "singlet", "CO⁺": "doublet"}, "in_ωB97M-V_eV": {"adiabatic ionisation energy": 14.21}, "notes": ["No form of CO⁻ was found that holds its electron and lies less than 1 eV above CO, in ωB97X-D3(BJ) and without zero-point energy."]}], "thresholds": [{"bond dissociation energy at 0 K": "RhCp(CO)(NCMe) → RhCp(NCMe) + CO", "eV": {"ωB97M-V": 1.63, "PBE0-D3(BJ)": 1.84, "r²SCAN-D4": 1.93, "B2GP-PLYP-D3(BJ)": 1.85}, "agreement": "They agree on its sign, and span 0.30 eV (18% of ωB97M-V's).", "of_which_eV": {"zero-point": -0.09, "spin–orbit": -0.01}}, {"dissociative ionisation": "e⁻ + RhCp(CO)(NCMe) → RhCp(NCMe)⁺ (rearranged) + CO + 2 e⁻", "eV": {"ωB97M-V": 7.52, "PBE0-D3(BJ)": 7.85, "r²SCAN-D4": 8.11, "B2GP-PLYP-D3(BJ)": 8.04}, "agreement": "They agree on its sign, and span 0.59 eV (8% of ωB97M-V's).", "of_which_eV": {"zero-point": -0.09, "spin–orbit": -0.01}, "dissociation_energy_of_RhCp(CO)(NCMe)⁺_into_these_in_ωB97M-V_eV": 1.51}, {"dissociative ionisation": "e⁻ + RhCp(CO)(NCMe) → RhCp(NCMe) + CO⁺ + 2 e⁻", "eV": {"ωB97M-V": 15.85, "PBE0-D3(BJ)": 15.82, "r²SCAN-D4": 15.76, "B2GP-PLYP-D3(BJ)": 15.88}, "agreement": "They agree on its sign, and span 0.12 eV (1% of ωB97M-V's).", "of_which_eV": {"zero-point": -0.09, "spin–orbit": -0.01}, "dissociation_energy_of_RhCp(CO)(NCMe)⁺_into_these_in_ωB97M-V_eV": 9.84}, {"dissociative attachment": "e⁻ + RhCp(CO)(NCMe) → RhCp(NCMe)⁻ (rearranged) + CO", "eV": {"ωB97M-V": -0.54, "PBE0-D3(BJ)": -0.07, "r²SCAN-D4": -0.03, "B2GP-PLYP-D3(BJ)": -0.01}, "agreement": "They leave its sign open, as one is within 0.05 eV of zero, and span 0.53 eV (98% of ωB97M-V's).", "of_which_eV": {"zero-point": -0.24, "spin–orbit": -0.01}, "dissociation_energy_of_RhCp(CO)(NCMe)⁻_into_these_in_ωB97M-V_eV": 0.69}, {"ion pair": "e⁻ + RhCp(CO)(NCMe) → RhCp(NCMe)⁻ (rearranged) + CO⁺ + e⁻", "eV": {"ωB97M-V": 13.67, "PBE0-D3(BJ)": 13.9, "r²SCAN-D4": 13.8, "B2GP-PLYP-D3(BJ)": 14.02}, "agreement": "They agree on its sign, and span 0.35 eV (3% of ωB97M-V's).", "of_which_eV": {"zero-point": -0.23, "spin–orbit": -0.01}}]}, {"parts": [{"species": "RhCp(CO)", "name": "carbonyl(cyclopentadienyl)rhodium", "spins": {"RhCp(CO)": "singlet", "RhCp(CO)⁺": "doublet", "RhCp(CO)⁻": "doublet"}, "in_ωB97M-V_eV": {"adiabatic ionisation energy": 6.74, "adiabatic electron affinity": 1.44}}, {"species": "MeCN", "name": "acetonitrile", "spins": {"MeCN": "singlet", "MeCN⁺": "doublet"}, "in_ωB97M-V_eV": {"adiabatic ionisation energy": 11.86}, "notes": ["No form of MeCN⁻ was found that holds its electron and lies less than 1 eV above MeCN, in ωB97X-D3(BJ) and without zero-point energy."]}], "thresholds": [{"bond dissociation energy at 0 K": "RhCp(CO)(NCMe) → RhCp(CO) + MeCN", "eV": {"ωB97M-V": 1.25, "PBE0-D3(BJ)": 1.41, "r²SCAN-D4": 1.52, "B2GP-PLYP-D3(BJ)": 1.49}, "agreement": "They agree on its sign, and span 0.27 eV (22% of ωB97M-V's).", "of_which_eV": {"zero-point": -0.08, "spin–orbit": -0.01}}, {"dissociative ionisation": "e⁻ + RhCp(CO)(NCMe) → RhCp(CO)⁺ + MeCN + 2 e⁻", "eV": {"ωB97M-V": 7.99, "PBE0-D3(BJ)": 8.17, "r²SCAN-D4": 8.32, "B2GP-PLYP-D3(BJ)": 8.38}, "agreement": "They agree on its sign, and span 0.39 eV (5% of ωB97M-V's).", "of_which_eV": {"zero-point": -0.05, "spin–orbit": -0.01}, "dissociation_energy_of_RhCp(CO)(NCMe)⁺_into_these_in_ωB97M-V_eV": 1.99}, {"dissociative ionisation": "e⁻ + RhCp(CO)(NCMe) → RhCp(CO) + MeCN⁺ + 2 e⁻", "eV": {"ωB97M-V": 13.12, "PBE0-D3(BJ)": 13.19, "r²SCAN-D4": 13.19, "B2GP-PLYP-D3(BJ)": 13.55}, "agreement": "They agree on its sign, and span 0.43 eV (3% of ωB97M-V's).", "of_which_eV": {"zero-point": -0.22, "spin–orbit": -0.01}, "dissociation_energy_of_RhCp(CO)(NCMe)⁺_into_these_in_ωB97M-V_eV": 7.11}, {"dissociative attachment": "e⁻ + RhCp(CO)(NCMe) → RhCp(CO)⁻ + MeCN", "eV": {"ωB97M-V": -0.19, "PBE0-D3(BJ)": -0.1, "r²SCAN-D4": -0.13, "B2GP-PLYP-D3(BJ)": -0.15}, "agreement": "They agree on its sign, and span 0.09 eV (47% of ωB97M-V's).", "of_which_eV": {"zero-point": -0.14, "spin–orbit": -0.01}, "dissociation_energy_of_RhCp(CO)(NCMe)⁻_into_these_in_ωB97M-V_eV": 1.04}, {"ion pair": "e⁻ + RhCp(CO)(NCMe) → RhCp(CO)⁻ + MeCN⁺ + e⁻", "eV": {"ωB97M-V": 11.67, "PBE0-D3(BJ)": 11.69, "r²SCAN-D4": 11.54, "B2GP-PLYP-D3(BJ)": 11.91}, "agreement": "They agree on its sign, and span 0.37 eV (3% of ωB97M-V's).", "of_which_eV": {"zero-point": -0.28, "spin–orbit": -0.01}}]}], "notes": ["In ωB97M-V the lowest dissociative ionisation here is e⁻ + RhCp(CO)(NCMe) → RhCp(NCMe)⁺ (rearranged) + CO + 2 e⁻, at 7.52 eV. It's the lowest in the other methods too.", "Of the thresholds given, the lowest whose ion keeps its own bonds is e⁻ + RhCp(CO)(NCMe) → RhCp(CO)⁺ + MeCN + 2 e⁻, at 7.99 eV.", "In ωB97M-V the lowest dissociative attachment here is e⁻ + RhCp(CO)(NCMe) → RhCp(NCMe)⁻ (rearranged) + CO, at -0.54 eV. Another is lower in PBE0-D3(BJ), r²SCAN-D4 and B2GP-PLYP-D3(BJ).", "Of the thresholds given, the lowest whose ion keeps its own bonds is e⁻ + RhCp(CO)(NCMe) → RhCp(CO)⁻ + MeCN, at -0.19 eV."]}, "structures": [{"species": "RhCp(CO)(NCMe)", "spin": "singlet", "in_ωB97X-D3(BJ)": {"parts": [{"part": "Rh", "count": 1, "Hirshfeld_charge_e": 0.19}, {"part": "Cp", "count": 1, "distances_Å": {"Rh–C": [2.167, 2.294, 2.294, 2.302, 2.304]}, "Hirshfeld_charge_e": -0.18}, {"part": "CO", "count": 1, "distances_Å": {"Rh–C": 1.835}, "Hirshfeld_charge_e": -0.15}, {"part": "NCMe", "count": 1, "distances_Å": {"Rh–N": 2.009}, "Hirshfeld_charge_e": 0.13}], "angles_degrees": {"C–Rh–Cp": [136], "C–Rh–N": [91], "Cp–Rh–N": [132]}, "zero_point_energy_eV": 3.828, "atoms_Å": "Rh 0.000 0.000 0.000; C -1.540 -1.397 0.970; C -0.663 -2.063 0.037; C 0.663 -2.111 0.604; C 0.636 -1.329 1.771; C -0.728 -0.885 1.996; H -2.615 -1.263 0.860; H -0.984 -2.592 -0.860; H 1.530 -2.607 0.171; H 1.484 -1.112 2.421; H -1.063 -0.283 2.841; C -0.137 0.441 -1.776; O -0.221 0.725 -2.890; C 1.510 4.234 1.054; C 1.034 2.892 0.722; N 0.661 1.841 0.456; H 1.753 4.776 0.129; H 2.413 4.168 1.678; H 0.732 4.786 1.600"}}, {"species": "RhCp(CO)(NCMe)⁺", "spin": "doublet", "⟨S²⟩_in_ωB97M-V": 0.76, "spins_relaxed": ["doublet", "quartet"], "starts_relaxed": {"by the learned potential": 36, "by DFT": 3}, "in_ωB97X-D3(BJ)": {"parts": [{"part": "Rh", "count": 1, "Hirshfeld_charge_e": 0.39, "Hirshfeld_spin": 0.6}, {"part": "Cp", "count": 1, "distances_Å": {"Rh–C": [2.162, 2.188, 2.197, 2.239, 2.241]}, "Hirshfeld_charge_e": 0.26, "Hirshfeld_spin": 0.3}, {"part": "CO", "count": 1, "distances_Å": {"Rh–C": 1.941}, "Hirshfeld_charge_e": 0.09, "Hirshfeld_spin": 0.06}, {"part": "NCMe", "count": 1, "distances_Å": {"Rh–N": 2.059}, "Hirshfeld_charge_e": 0.26, "Hirshfeld_spin": 0.04}], "angles_degrees": {"C–Rh–Cp": [130], "C–Rh–N": [96], "Cp–Rh–N": [134]}, "zero_point_energy_eV": 3.837, "atoms_Å": "Rh 0.000 0.000 0.000; C -0.273 -0.876 1.996; C -1.503 -1.045 1.292; C -1.214 -1.786 0.110; C 0.179 -2.175 0.151; C 0.749 -1.637 1.331; H -0.144 -0.320 2.925; H -2.467 -0.612 1.560; H -1.931 -2.074 -0.658; H 0.692 -2.787 -0.591; H 1.789 -1.731 1.645; C 0.037 0.252 -1.924; O 0.047 0.321 -3.052; C 1.919 4.120 1.042; C 1.323 2.829 0.715; N 0.856 1.816 0.458; H 1.172 4.747 1.550; H 2.248 4.616 0.118; H 2.781 3.967 1.706"}}, {"species": "RhCp(CO)(NCMe)⁻", "spin": "doublet", "⟨S²⟩_in_ωB97M-V": 0.75, "starts_relaxed": {"by the learned potential": 32, "by DFT": 10}, "in_ωB97X-D3(BJ)": {"parts": [{"part": "Rh", "count": 1, "Hirshfeld_charge_e": 0.33, "Hirshfeld_spin": 0.76}, {"part": "Cp", "count": 1, "distances_Å": {"Rh–C": [2.255, 2.272, 2.331, 2.362, 2.374]}, "Hirshfeld_charge_e": -0.4, "Hirshfeld_spin": 0.18}, {"part": "CO", "count": 1, "distances_Å": {"Rh–C": 1.969}, "Hirshfeld_charge_e": -0.33, "Hirshfeld_spin": 0.03}, {"part": "NCMe", "count": 1, "distances_Å": {"Rh–N": 3.171}, "Hirshfeld_charge_e": -0.6, "Hirshfeld_spin": 0.03}], "angles_degrees": {"C–Rh–Cp": [129], "C–Rh–N": [89], "Cp–Rh–N": [135]}, "zero_point_energy_eV": 3.749, "atoms_Å": "Rh 0.000 0.000 0.000; C 1.622 0.079 1.715; C 1.378 -1.289 1.441; C 1.738 -1.551 0.081; C 2.178 -0.321 -0.490; C 2.101 0.695 0.515; H 1.436 0.585 2.663; H 0.966 -2.018 2.140; H 1.671 -2.512 -0.429; H 2.531 -0.178 -1.512; H 2.390 1.739 0.395; C -0.534 0.804 -1.717; O -0.630 2.015 -1.860; C -0.791 -0.122 -2.900; C -1.841 -0.785 0.153; N -2.895 -1.270 0.254; H -0.912 0.451 -3.836; H -1.704 -0.697 -2.682; H 0.032 -0.849 -2.991"}}], "notes_on_the_results": {"doubts": ["ωB97M-V lies 0.47 eV outside the other functionals' range for e⁻ + RhCp(CO)(NCMe) → RhCp(NCMe)⁻ (rearranged) + CO (and over 0.3 eV for 1 more threshold), so the main value is unsure. In smaller compounds of transition metals where it did so, CCSD(T) usually lay towards the others.", "The singlet of Rh(CO)(NCMe)⁺ lies too close to its triplet to be sure of its spin.", "The methods disagree on the spin of RhCp(CO): the triplet is lower in r²SCAN-D4, by up to 0.03 eV. The relaxed RhCp(CO) is taken as the singlet in every method."]}, "run_times": ["ωB97X-D3(BJ) relaxations of a neutral species, with its vibrations, and its single points in four functionals and with spin–orbit coupling, and its ions at that structure, its Hartree–Fock orbitals and its dipole in small fields, in PySCF (19 atoms): 940 s on 16 vCPUs (AMD EPYC).", "search over the ions' shapes, conformers and spins, with the learned potential OrbMol-v2, 6 runs (6 to 19 atoms): 21 to 183 s each on 4 vCPUs (AMD EPYC, Intel Xeon).", "ωB97X-D3(BJ) relaxations of a cation, with its vibrations, and its single points in four functionals and with spin–orbit coupling, in PySCF (19 atoms): 1,508 s on 16 vCPUs (AMD EPYC).", "ωB97X-D3(BJ) relaxations of an anion, with its vibrations, and its single points in four functionals and with spin–orbit coupling, in PySCF (19 atoms): 2,461 s on 16 vCPUs (AMD EPYC).", "ωB97X-D3(BJ) relaxations of an anion, with its vibrations, and its single points in four functionals and with spin–orbit coupling, in PySCF (19 atoms): 2,323 s on 32 vCPUs (AMD EPYC).", "ωB97X-D3(BJ) relaxations of an anion, with its vibrations, and its single points in four functionals and with spin–orbit coupling, in PySCF, 6 runs (9 to 19 atoms): 585 to 3,103 s each on 8 vCPUs (AMD EPYC, Intel Xeon).", "search over shapes, conformers and spins, with the learned potential OrbMol-v2 (9 atoms): 18 s on 4 vCPUs (AMD EPYC).", "ωB97X-D3(BJ) relaxations of a neutral species, with its vibrations, and its single points in four functionals and with spin–orbit coupling, and its ions at that structure, its Hartree–Fock orbitals and its dipole in small fields, in PySCF, 3 runs (9 to 17 atoms): 1,111 to 2,123 s each on 8 vCPUs (AMD EPYC, Intel Xeon).", "ωB97X-D3(BJ) relaxations of a cation, with its vibrations, and its single points in four functionals and with spin–orbit coupling, in PySCF, 3 runs (9 to 17 atoms): 653 to 1,629 s each on 8 vCPUs (AMD EPYC).", "ωB97X-D3(BJ) relaxations of an anion, with a single point in ωB97M-V, in PySCF (9 atoms): 267 s on 4 vCPUs (AMD EPYC).", "ωB97X-D3(BJ) relaxations of a neutral species, with its vibrations, and its single points in four functionals and with spin–orbit coupling, and its ions at that structure, its Hartree–Fock orbitals and its dipole in small fields, in PySCF, 3 runs (2 to 10 atoms): 21 to 519 s each on 4 vCPUs (AMD EPYC).", "ωB97X-D3(BJ) relaxations of a cation, with its vibrations, and its single points in four functionals and with spin–orbit coupling, in PySCF, 3 runs (2 to 10 atoms): 26 to 537 s each on 4 vCPUs (AMD EPYC).", "ωB97X-D3(BJ) relaxations of an anion, with its vibrations, and its single points in four functionals and with spin–orbit coupling, in PySCF (10 atoms): 441 s on 4 vCPUs (AMD EPYC).", "ωB97X-D3(BJ) relaxations of an anion, in PySCF, 2 runs (2 to 6 atoms): 14 to 135 s each on 4 vCPUs (AMD EPYC)."]}